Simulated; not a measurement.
{"compound": "Ru(C8H10)(acac)2", "formula": "C18H24O4Ru", "g_per_mol": 405.5, "ligands_with_charges_guessed_from_their_bond_lengths": {"C8H10": "C1=CC2C=CC1CC2, bound by 4 C", "acac": "CC(=O)C=C(C)[O-], bound by 2 O"}, "crystal": "The start is a measured structure (at 200 K, Hiroi et al., 2014, doi:10.1021/om500927z; COD 4084661). As it's used here, it's in P2_1 and is made of molecules, with 8 C18H24O4Ru in a primitive cell.", "method": "Plane-wave PAW DFT in VASP 6.6.1, at 520 eV, without spin–orbit coupling. rev-vdW-DF2 relaxed the crystal, with its cell and in its starting symmetry unless a mode at Γ proved clearly unstable, and the free molecule. r²SCAN-D4, r²SCAN+rVV10 and, in all but the dearest crystals, PBE0-D4 are single points on those structures. The compound is taken to stay this crystal and to evaporate whole: melting, other crystal forms, the loss of a ligand and decomposition weren't calculated, so a value doesn't show that it can be sublimed. Each molecule is in a cube that keeps it over 9 Å from its images, with a dipole correction. The crystal's k-mesh is 2×1×1 for its energies, in a primitive cell of 9.7×15.5×22.6 Å, and repeats over at least 10.5 Å for its relaxation. PBE0's exact exchange is cut off at 7 Å in both phases. No larger or smaller molecule was tried in the vapour. Its vibrations weren't calculated, so it has no vapour pressure, and the crystal's stability is untested.", "known_errors": ["In a check against measurements, rev-vdW-DF2 met our marks for enthalpies and temperatures, but missed our mark for changes between like compounds. They're mostly halides, carbonyls, cyclopentadienyls and β-diketonates, with no amide or alkoxide. Some vibrations, single points and gases' shapes were redone after its first scores.", "On 69 measured crystals the enthalpy's mean error was 13% in rev-vdW-DF2, 13% in r²SCAN-D4, 19% in r²SCAN+rVV10 and 11% in PBE0-D4, with biases of +8%, +3%, +17% and +3%. Part of that is the measurements', as two of one compound differ by 13% on average, in the 39 that have several. In rev-vdW-DF2 the change between 92 like pairs was off by 14 kJ/mol (81% of its mean size), with the right sign in 40 of the 53 changes of 10 kJ/mol or more.", "On 29, the kelvins at which a measured pressure is reached were off by 8%, 12%, 8% and 12%, in that order of methods, and the pressures by a mean 1.0, 1.6, 1.0 and 1.7 powers of ten. For the 16 metal-organics, hypothetical packings included, log10 of the calculated pressure over the measured one averaged +1.2, +1.9, +0.1 and +2.4, and 9 M(acac)3's entropies of sublimation were 12 to 20% too high, which r²SCAN+rVV10's high enthalpies offset.", "Hypothetical packings were off by 24% in 25 enthalpies and 15% in 6 temperatures, in rev-vdW-DF2. The worst temperature, ZrBr4's, was off by -44%.", "A second DFT program, our DFT code, repeated 44 early crystals' static energies on the same structures. It differed by a mean 1.5% in r²SCAN+rVV10, but was always lower in rev-vdW-DF2: by 4 to 7% for compounds with carbon, and by up to 18% for halides.", "In small crystals, 680 eV (six tested) or finer grids (five) moved the static energies by 0.6% at most. Another 3 Å on the least vacuum and the mesh's least repeat (eleven) moved them by up to 0.3%, or 2% in SbI3. A larger cell for the vibrations moved six crystals' entropies by up to 1.6%, and their lowest optical modes by up to 7%, but in 39 whose first cell had forces of over 0.04 eV/Å it moved the entropy by up to 6%, and in 17 of those a low mode by 10 to 58%. ", "For a random 30 early molecules of over 35 atoms, a longer search of the gas's shapes, from another seed, gained at most 0.6 kJ/mol (0.3% of the static energy). "], "spin": {"net_unpaired_electrons": "0", "about": "No other spin of the crystal's own molecule was calculated."}, "sublimation": [{"change": "Ru(C8H10)(acac)2, crystal → Ru(C8H10)(acac)2, gas", "static_energy_kJ_per_mol": {"rev-vdW-DF2": 128.5, "r²SCAN-D4": 115.5, "r²SCAN+rVV10": 133.7, "PBE0-D4": 113.7, "range": "20.0 kJ/mol, 16% of their mean size"}, "enthalpy_at_298_K_kJ_per_mol_guessed_as_2RT_less": {"rev-vdW-DF2": 123.6, "r²SCAN-D4": 110.6, "r²SCAN+rVV10": 128.7, "PBE0-D4": 108.8, "range": "19.9 kJ/mol, 17% of their mean size"}}], "parts_of_the_first_static_energy_kJ_per_mol": {"parting_the_rigid_molecules_in_rev-vdW-DF2": 135.4, "their_relaxing_in_the_gas_in_rev-vdW-DF2": -6.9, "the_D4_term_of_r²SCAN-D4": 80.3, "the_D4_term_of_PBE0-D4": 129.6}, "in_rev-vdW-DF2": {"mean_bonds_Å": {"measured": {"Ru–O": 2.074, "Ru–C": 2.189}, "relaxed_crystal": {"Ru–O": 2.074, "Ru–C": 2.185}, "gas": {"Ru–O": 2.069, "Ru–C": 2.18}}, "crystal": {"density_g_per_cm3": 1.597, "short_contacts_between_molecules_Å": {"O···H": 2.28, "H···H": 2.05, "C···H": 2.63}, "space_group": "P2_1", "hall_symbol": "P 2yb", "cell_Å_and_degrees": [9.658, 22.596, 15.461, 90.0, 91.075, 90.0], "fractional_sites": "Ru 0.7537 0.7842 0.9600; Ru 0.2514 0.7717 0.4067; Ru 0.9780 0.5391 0.9046; Ru 0.5013 0.5245 0.4472; O 0.5749 0.8318 0.9279; O 0.6348 0.7172 0.0111; O 0.7278 0.8302 0.0736; O 0.9132 0.7356 0.0184; O 0.0702 0.8160 0.4396; O 0.1375 0.7071 0.3436; O 0.2256 0.8214 0.2948; O 0.4136 0.7264 0.3490; O 0.8156 0.5870 0.8482; O 0.9987 0.4914 0.7918; O 0.0893 0.6055 0.8465; O 0.1607 0.4941 0.9363; O 0.6173 0.5908 0.5054; O 0.6807 0.4813 0.4088; O 0.3408 0.5663 0.5120; O 0.5448 0.4748 0.5553; C 0.4134 0.7560 0.9676; C 0.9287 0.7935 0.1491; C 0.4512 0.8115 0.9356; C 0.5026 0.7132 0.0054; C 0.8111 0.8300 0.1393; C 0.9702 0.7493 0.0921; C 0.3401 0.8545 0.9065; C 0.4391 0.6587 0.0448; C 0.7785 0.8730 0.2100; C 0.0967 0.7129 0.1144; C 0.0058 0.7958 0.7575; C 0.8767 0.8300 0.7232; C 0.9797 0.7731 0.8504; C 0.7641 0.8310 0.7932; C 0.9402 0.8247 0.9086; C 0.8464 0.7368 0.8522; C 0.8238 0.8557 0.8779; C 0.7304 0.7680 0.8213; C 0.9129 0.7445 0.3771; C 0.4209 0.7842 0.2183; C 0.9475 0.7962 0.4225; C 0.0050 0.7039 0.3394; C 0.3040 0.8206 0.2285; C 0.4653 0.7395 0.2752; C 0.8328 0.8345 0.4572; C 0.9457 0.6524 0.2888; C 0.2630 0.8617 0.1557; C 0.5838 0.7002 0.2493; C 0.4990 0.7709 0.6183; C 0.3691 0.8027 0.6533; C 0.4750 0.7547 0.5218; C 0.2579 0.8084 0.5801; C 0.3424 0.7185 0.5110; C 0.4361 0.8100 0.4703; C 0.2255 0.7475 0.5424; C 0.3193 0.8388 0.5014; C 0.8052 0.5329 0.7140; C 0.3143 0.5629 0.8677; C 0.7637 0.5766 0.7723; C 0.9182 0.4941 0.7246; C 0.2210 0.6064 0.8372; C 0.2821 0.5116 0.9145; C 0.6481 0.6182 0.7460; C 0.9507 0.4515 0.6531; C 0.2772 0.6593 0.7895; C 0.3985 0.4723 0.9465; C 0.8626 0.4978 0.1451; C 0.7326 0.5312 0.1103; C 0.9736 0.4954 0.0740; C 0.7564 0.5515 0.0162; C 0.0058 0.5577 0.0427; C 0.9127 0.4687 0.9910; C 0.8888 0.5882 0.0118; C 0.7950 0.4987 0.9602; C 0.8393 0.5557 0.4614; C 0.3557 0.5070 0.6414; C 0.7493 0.5959 0.5019; C 0.8037 0.5017 0.4225; C 0.2968 0.5499 0.5866; C 0.4763 0.4740 0.6255; C 0.8125 0.6485 0.5482; C 0.9172 0.4605 0.3941; C 0.1664 0.5810 0.6137; C 0.5332 0.4332 0.6942; C 0.2357 0.5209 0.2449; C 0.3668 0.4933 0.2048; C 0.2668 0.5385 0.3401; C 0.4825 0.4875 0.2750; C 0.3975 0.5764 0.3462; C 0.3137 0.4841 0.3911; C 0.5139 0.5488 0.3116; C 0.4295 0.4567 0.3558; H 0.3028 0.7459 0.9673; H 0.9899 0.7989 0.2087; H 0.3623 0.8704 0.8407; H 0.3412 0.8935 0.9495; H 0.2363 0.8347 0.9070; H 0.5208 0.6275 0.0649; H 0.3679 0.6366 0.9985; H 0.3786 0.6710 0.1019; H 0.6692 0.8859 0.2052; H 0.8432 0.9131 0.2029; H 0.8015 0.8538 0.2740; H 0.1782 0.7236 0.0679; H 0.0730 0.6656 0.1068; H 0.1370 0.7214 0.1801; H 0.0985 0.8243 0.7583; H 0.0286 0.7577 0.7153; H 0.8335 0.8087 0.6644; H 0.9034 0.8759 0.7055; H 0.0680 0.7477 0.8767; H 0.6712 0.8553 0.7712; H 0.0102 0.8422 0.9588; H 0.8487 0.6889 0.8610; H 0.7932 0.8987 0.9034; H 0.6324 0.7467 0.8030; H 0.8026 0.7352 0.3686; H 0.4791 0.7898 0.1589; H 0.8313 0.8778 0.4243; H 0.8523 0.8431 0.5265; H 0.7309 0.8136 0.4486; H 0.0296 0.6230 0.2682; H 0.8883 0.6685 0.2311; H 0.8727 0.6269 0.3283; H 0.2092 0.9009 0.1807; H 0.1901 0.8388 0.1111; H 0.3539 0.8751 0.1184; H 0.5423 0.6602 0.2174; H 0.6412 0.6855 0.3075; H 0.6534 0.7224 0.2040; H 0.5211 0.7301 0.6552; H 0.5917 0.7994 0.6247; H 0.3949 0.8474 0.6778; H 0.3252 0.7779 0.7078; H 0.5638 0.7313 0.4945; H 0.1645 0.8311 0.6022; H 0.3456 0.6712 0.4966; H 0.5073 0.8311 0.4256; H 0.1275 0.7250 0.5548; H 0.2927 0.8842 0.4834; H 0.7465 0.5297 0.6532; H 0.4237 0.5700 0.8542; H 0.6931 0.6596 0.7215; H 0.5874 0.6299 0.8031; H 0.5808 0.5993 0.6948; H 0.9268 0.4058 0.6731; H 0.8901 0.4614 0.5940; H 0.0621 0.4537 0.6392; H 0.3376 0.6880 0.8341; H 0.1912 0.6851 0.7613; H 0.3470 0.6453 0.7378; H 0.3677 0.4254 0.9443; H 0.4933 0.4794 0.9096; H 0.4223 0.4831 0.0149; H 0.8364 0.4522 0.1649; H 0.9067 0.5202 0.2028; H 0.6401 0.5026 0.1118; H 0.7105 0.5703 0.1506; H 0.0669 0.4718 0.0961; H 0.6673 0.5758 0.9890; H 0.1047 0.5791 0.0583; H 0.9439 0.4252 0.9677; H 0.8857 0.6360 0.0013; H 0.7236 0.4803 0.9116; H 0.9494 0.5667 0.4640; H 0.3072 0.5007 0.7041; H 0.8648 0.6335 0.6084; H 0.7318 0.6806 0.5647; H 0.8906 0.6702 0.5080; H 0.8875 0.4395 0.3322; H 0.9309 0.4249 0.4426; H 0.0164 0.4836 0.3876; H 0.0795 0.5651 0.5726; H 0.1758 0.6289 0.6028; H 0.1409 0.5723 0.6814; H 0.6433 0.4249 0.6832; H 0.4789 0.3902 0.6913; H 0.5191 0.4515 0.7594; H 0.2016 0.5603 0.2081; H 0.1487 0.4892 0.2430; H 0.3448 0.4497 0.1759; H 0.4054 0.5218 0.1525; H 0.1787 0.5610 0.3698; H 0.5755 0.4658 0.2503; H 0.3924 0.6238 0.3604; H 0.2486 0.4626 0.4391; H 0.6088 0.5725 0.2958; H 0.4644 0.4125 0.3749"}, "gas": {"Ru(C8H10)(acac)2": {"search": "The learned potential OrbMol-v2 relaxed 16 shaken starts, with any groups turned, and no other isomer tried. DFT relaxed the shape that it has in the crystal's start, and the potential's lowest. They ended within 0.3 kJ/mol.", "ligand_atoms_at_bonding_distance": "Ru has 4 C and 4 O", "dipole_D": 0.79, "structure_Å": "Ru 0.103 -0.078 -0.104; O 1.482 1.302 0.625; O -1.317 1.399 -0.253; O -0.324 -0.158 1.905; O -1.583 -1.226 -0.523; C -0.033 3.174 0.706; C -2.400 -1.335 1.742; C 1.184 2.515 0.932; C -1.188 2.615 0.129; C -1.363 -0.687 2.437; C -2.465 -1.546 0.357; C 2.313 3.260 1.604; C -2.412 3.473 -0.079; C -1.427 -0.571 3.940; C -3.679 -2.227 -0.230; C 1.980 -2.417 -2.761; C 3.117 -1.437 -2.367; C 0.691 -2.065 -1.977; C 2.592 -0.417 -1.326; C 0.976 -2.047 -0.479; C 0.325 -0.601 -2.203; C 1.994 -1.152 -0.130; C 1.350 0.288 -1.861; H -0.089 4.220 1.009; H -3.235 -1.707 2.335; H 2.540 2.776 2.567; H 2.069 4.315 1.780; H 3.221 3.191 0.986; H -2.648 3.521 -1.153; H -2.276 4.492 0.304; H -3.275 3.007 0.421; H -1.348 0.488 4.229; H -0.565 -1.092 4.385; H -2.352 -0.994 4.351; H -3.363 -3.084 -0.843; H -4.198 -1.523 -0.899; H -4.378 -2.569 0.543; H 2.265 -3.459 -2.542; H 1.770 -2.361 -3.841; H 3.493 -0.894 -3.249; H 3.974 -1.981 -1.936; H -0.141 -2.735 -2.229; H 3.368 0.295 -1.017; H 0.610 -2.830 0.190; H -0.543 -0.315 -2.800; H 2.487 -1.155 0.844; H 1.371 1.332 -2.183"}}}, "run_times": ["r²SCAN single point on a molecule, to choose its spin, in VASP (47 atoms): 85 s on 16 vCPUs (AMD EPYC).", "rev-vdW-DF2 relaxation of a crystal and its cell in VASP, 6 runs (376 atoms): 4,657 to 11,082 s each on 32 vCPUs (AMD EPYC, Intel Xeon).", "single points on a crystal, up to r²SCAN+rVV10, in VASP (376 atoms): 2,926 s on 32 vCPUs (AMD EPYC).", "single points on a crystal, up to PBE0, in VASP (376 atoms): 13,723 s on 32 vCPUs (Intel Xeon).", "rev-vdW-DF2 single point on a molecule in its crystal's shape, in VASP, 4 runs (47 atoms): 529 to 585 s each on 16 vCPUs (AMD EPYC, Intel Xeon).", "a search of a molecule's shapes, with the learned potential OrbMol-v2 (47 atoms): 105 s on 8 vCPUs (AMD EPYC).", "rev-vdW-DF2 relaxation of a molecule in VASP, 2 runs (47 atoms): 1,942 to 2,343 s each on 16 vCPUs (AMD EPYC).", "single points on a molecule, up to r²SCAN+rVV10, in VASP (47 atoms): 968 s on 16 vCPUs (AMD EPYC).", "single points on a molecule, up to PBE0, in VASP (47 atoms): 932 s on 16 vCPUs (AMD EPYC)."]}